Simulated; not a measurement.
{"layers_of": "iPr-dad", "formula": "C8H16N2", "series": "Only the coverage changes.", "abbreviations": {"iPr-dad": "1,4-diisopropyl-1,4-diazabutadiene, C8H16N2"}, "face": "Ni(111)", "about": "Part of a network of reactions for the thermal atomic layer deposition of Ni on itself. The slab was cut from the crystal at rev-vdW-DF2's lattice (a = 3.497 Å), and is 6.1 Å thick, with its lowest 50% of atoms held. It's a magnet in rev-vdW-DF2, with up to 0.7 μB on an atom, and the learned potentials that proposed its structures take no spin. In rev-vdW-DF2's tests of this slab with Cl, CO and an adatom, a finer k-mesh than the energies' moved an energy of adsorption by up to 0.01 eV (0.8%), a wider cell (where the site was the same) by 0.007 eV (0.4%), and more held layers by 0.01 eV (0.6%), where the percentages are of those energies' mean size. r²SCAN+rVV10 makes the clean slab a stronger magnet than rev-vdW-DF2 does (0.81 μB an atom against 0.65), and can stand apart on it: counted from CH₄ and H₂, it puts a C atom 0.48 eV higher, against at most 0.13 on the pure metals without spin.", "method": "Plane-wave PAW DFT in our DFT code. rev-vdW-DF2 made the structures and vibrations, from starts that learned potentials proposed, and r²SCAN+rVV10, optB88-vdW and RPBE are single points on those structures. optB88-vdW is close kin to rev-vdW-DF2, so their agreement shows little. RPBE has no dispersion, so it binds large fragments too weakly, to the slab and to each other. A star marks what is adsorbed. Energies are electronic, with no zero-point energy unless they say so. PET-MAD ran with D3 dispersion. The slab is Ni100, with its lowest 50 atoms held, in a cell of 1.32 nm² by 27.5 Å, with a dipole correction. Its k-mesh is 2×2 shifted for structures and 2×2 shifted for energies, which are extrapolated from a Gaussian smearing of 0.2 eV. Each energy had a search for lower electronic states. rev-vdW-DF2's also tested for a magnet, and the other methods have spin only where it found one. Each layer is the lowest that was found with every copy whole and touching the slab, and with no atom of the slab over about 1.8 Å from its site. It has to repeat with the cell, so an order that doesn't fit is missed. Copies may not come within bonding distance, of about 1.25 single bonds, except by metal, Si or B atoms, or as bare P. Nothing here tests a layer against breaking up, or against a compound of the film. The cell holds only a few copies, and some counts can't pack evenly in it. So where the binding jumps, and by how much, depends on the cell as well as on the ligand. ", "known_errors": ["Against 9 binding energies of H, O and small molecules on Ru, Rh and Ir, derived from measurements, the mean absolute error was 0.33 eV (29% of the mean size) in rev-vdW-DF2, 0.49 (43%) in r²SCAN+rVV10, 0.33 (29%) in optB88-vdW and 0.29 (25%) in RPBE. In rev-vdW-DF2, all of them were too strong. RPBE's error is mostly that of NH₃ and two alkanes, which it binds too weakly or not at all. In rev-vdW-DF2, 7 differences between them of over 0.2 eV (0.61 on average) were 25% off, and 100% had the right sign. So rev-vdW-DF2 missed our pass mark (0.2 eV and 25%, with differences under 50% off and 85% right in sign). Trends between faces are barely tested. No measured case had a halogen, a precursor or a large ligand, or was on Mo or a compound.", "Against the 7 densest layers seen in vacuum on Ru and Rh, the mean absolute error was 0.10 of a layer (17% of the mean size) in rev-vdW-DF2, 0.14 (23%) in r²SCAN+rVV10, 0.10 (17%) in optB88-vdW and 0.08 (14%) in RPBE. Ours end where one more molecule binds by under 30 kT, partly at assumed temperatures, and Cl's and Br's were 56% and 31% too dense in rev-vdW-DF2, though slow sticking may limit the measured ones. Against 2 measured falls of binding with coverage on Ru, the mean absolute error was 0.18 eV (41% of the mean size) in rev-vdW-DF2, 0.15 (34%) in r²SCAN+rVV10, 0.18 (40%) in optB88-vdW and 0.07 (16%) in RPBE. So rev-vdW-DF2 met our pass mark (20% in the layers, and 0.2 eV and 50% in the falls). No measured case was of a large ligand, or on Mo or a compound.", "For 42 random fragments and faces, a search twice as long from another seed differed by 0.010 eV a copy on average over 216 counts (4% of their mean change with coverage), and 0.24 at worst, where no atom of the slab had moved by over 0.8 Å. Where one had, it was 0.037 eV a copy on average over 69 counts (11% of their mean change with coverage), and 0.23 at worst.", "In 54 random cases with no spin in the narrower cells, VASP's r²SCAN+rVV10 gave the changes in a copy's mean energy with coverage within 0.011 eV of this program's on average (2.4% of their mean size), and 0.05 eV at worst."], "search": "At each count the learned potential PET-MAD began 48 to 96 relaxations, of ordered and random arrangements and of changes to the lowest. Another learned potential also ranked the lowest, with short anneals. DFT relaxed up to 5 of each count, and a lower one may exist.", "reaction": "iPr-dad(g) → iPr-dad*", "how_to_read": "A further copy's energy is the mean for those added since the row before. Structures have z from the clean slab's highest atom, and leave out H. Distances between copies leave out H.", "clean_face_in_rev-vdW-DF2": {"sides_Å": [[12.36, 0.0], [-6.18, 10.71]], "repeats_of_its_smallest_cell": 25, "work_function_eV": 5.34, "highest_atoms_Å": "Ni 1.24 0.71 -2.00; Ni 0.00 2.85 -2.00; Ni -1.23 5.00 -2.00; Ni -2.47 7.14 -2.00; Ni -3.71 9.28 -2.00; Ni 3.71 0.71 -2.00; Ni 2.47 2.85 -2.00; Ni 1.24 5.00 -2.00; Ni 0.00 7.14 -2.00; Ni -1.24 9.28 -2.00; Ni 6.18 0.71 -2.00; Ni 4.95 2.85 -2.00; Ni 3.71 5.00 -2.00; Ni 2.47 7.14 -2.00; Ni 1.24 9.28 -2.00; Ni 8.66 0.71 -2.00; Ni 7.42 2.85 -2.00; Ni 6.18 5.00 -2.00; Ni 4.95 7.14 -2.00; Ni 3.71 9.28 -2.00; Ni 11.13 0.71 -2.00; Ni 9.89 2.85 -2.00; Ni 8.66 5.00 -2.00; Ni 7.42 7.14 -2.00; Ni 6.18 9.28 -2.00; Ni 0.00 0.00 0.00; Ni -1.24 2.14 0.00; Ni -2.48 4.28 0.00; Ni -3.71 6.43 0.00; Ni -4.95 8.57 0.00; Ni 2.47 0.00 0.00; Ni 1.23 2.14 0.00; Ni 0.00 4.28 0.00; Ni -1.24 6.43 0.00; Ni -2.47 8.57 0.00; Ni 4.94 0.00 0.00; Ni 3.71 2.14 0.00; Ni 2.47 4.28 0.00; Ni 1.23 6.43 0.00; Ni 0.00 8.57 0.00; Ni 7.42 0.00 0.00; Ni 6.18 2.14 0.00; Ni 4.94 4.28 0.00; Ni 3.71 6.43 0.00; Ni 2.47 8.57 0.00; Ni 9.89 0.00 0.00; Ni 8.65 2.14 0.00; Ni 7.42 4.28 0.00; Ni 6.18 6.43 0.00; Ni 4.94 8.57 0.00"}, "layers": [{"copies": 1, "per_nm²": 0.8, "each_further_copy_eV": {"rev-vdW-DF2": -2.68, "r²SCAN+rVV10": -3.21, "optB88-vdW": -2.66, "RPBE": -0.11, "range": "3.10 eV, 143% of their mean size (0.55 eV without RPBE)", "signs": "agree"}, "in_rev-vdW-DF2": {"copies_by_their_bonds": {"C to 1 Ni (×2); N to 2 Ni (×2)": 1}, "bonds_to_the_slab_Å": {"C–Ni": "2.04", "N–Ni": "1.91 to 2.01"}, "mean_bader_charge_e": -0.63, "work_function_eV": 4.22, "moment_of_the_cell_μB": {"clean": 64.57, "with_it": 63.5}, "largest_move_of_a_slab_atom_Å": 0.2, "structure_Å": "C 2.51 5.04 3.63; C 3.70 5.16 2.68; C 5.03 5.14 3.42; N 3.59 4.12 1.60; C 3.98 2.82 1.93; C 3.26 1.56 1.93; N 1.93 1.26 1.60; C 1.09 0.65 2.68; C 0.59 1.74 3.63; C 1.76 -0.51 3.42"}}, {"copies": 2, "per_nm²": 1.5, "each_further_copy_eV": {"rev-vdW-DF2": -2.27, "r²SCAN+rVV10": -2.74, "optB88-vdW": -2.34, "RPBE": 0.55, "range": "3.29 eV, 167% of their mean size (0.47 eV without RPBE)", "signs": "differ, but only by RPBE's"}, "mean_of_all_copies_eV": {"rev-vdW-DF2": -2.47, "r²SCAN+rVV10": -2.97, "optB88-vdW": -2.5, "RPBE": 0.22}, "in_rev-vdW-DF2": {"copies_by_their_bonds": {"C to 1 Ni (×2); N to 2 Ni (×2)": 1, "C to 1 Ni; C to 2 Ni; N to 1 Ni; N to 2 Ni": 1}, "bonds_to_the_slab_Å": {"C–Ni": "1.97 to 2.21", "N–Ni": "1.90 to 2.02"}, "to_the_nearest_other_copy_Å": "3.56", "mean_bader_charge_e": -0.72, "work_function_eV": 3.73, "moment_of_the_cell_μB": {"clean": 64.57, "with_it": 61.87}, "largest_move_of_a_slab_atom_Å": 0.19, "structure_Å": "C 6.84 6.07 3.64; C 6.38 4.97 2.69; C 5.74 3.80 3.44; N 5.52 5.55 1.61; C 4.20 5.88 1.95; C 3.49 7.13 1.96; N 3.89 8.43 1.61; C 3.85 9.48 2.67; C 5.08 9.37 3.57; C 2.55 9.50 3.46; C 5.26 -0.42 3.77; C 4.87 -1.52 2.78; C 4.07 -2.64 3.45; N 4.17 -0.91 1.61; C 2.91 -0.32 1.85; C 2.73 1.12 1.71; N 1.51 1.73 1.99; C 1.55 2.81 2.99; C 2.08 2.25 4.32; C 0.16 3.40 3.19"}}, {"copies": 3, "per_nm²": 2.3, "each_further_copy_eV": {"rev-vdW-DF2": -0.49, "r²SCAN+rVV10": -1.17, "optB88-vdW": -0.63, "RPBE": 3.66, "range": "4.83 eV, 325% of their mean size (0.68 eV without RPBE)", "signs": "differ, but only by RPBE's"}, "mean_of_all_copies_eV": {"rev-vdW-DF2": -1.81, "r²SCAN+rVV10": -2.37, "optB88-vdW": -1.88, "RPBE": 1.37}, "in_rev-vdW-DF2": {"copies_by_their_bonds": {"C to 1 Ni (×2); N to 2 Ni (×2)": 2, "C to 1 Ni (×2); N to 1 Ni; N to 2 Ni": 1}, "bonds_to_the_slab_Å": {"C–Ni": "1.92 to 2.08", "N–Ni": "1.89 to 2.19"}, "to_the_nearest_other_copy_Å": "3.20 to 3.23", "mean_bader_charge_e": -0.76, "work_function_eV": 3.28, "moment_of_the_cell_μB": {"clean": 64.57, "with_it": 61.03}, "largest_move_of_a_slab_atom_Å": 0.2, "structure_Å": "C 10.55 4.14 4.17; C 10.42 4.90 2.85; C 11.16 6.22 2.90; N 10.92 4.10 1.68; C 10.60 2.73 1.70; C 11.68 1.76 1.69; N 11.42 0.38 1.76; C 11.97 -0.20 3.02; C 11.46 0.49 4.28; C 11.72 -1.68 3.06; C -2.36 10.80 3.94; C -2.98 10.01 2.80; C -3.62 8.75 3.37; N -2.03 9.57 1.75; C -0.73 9.95 1.90; C 0.38 9.00 1.73; N 1.66 9.65 1.66; C 2.23 10.15 2.94; C 1.62 11.48 3.42; C 2.15 9.12 4.06; C 1.82 5.13 4.36; C 1.77 4.21 3.13; C 2.14 2.80 3.55; N 2.67 4.62 2.03; C 3.22 5.86 2.07; C 4.62 6.15 1.86; N 5.60 5.18 1.56; C 6.42 4.63 2.67; C 6.92 5.70 3.63; C 5.64 3.56 3.42"}}, {"copies": 4, "per_nm²": 3.0, "each_further_copy_eV": {"rev-vdW-DF2": 2.14, "r²SCAN+rVV10": 2.17, "optB88-vdW": 1.75, "RPBE": 4.45, "range": "2.70 eV, 103% of their mean size (0.42 eV without RPBE)", "signs": "agree"}, "mean_of_all_copies_eV": {"rev-vdW-DF2": -0.82, "r²SCAN+rVV10": -1.24, "optB88-vdW": -0.97, "RPBE": 2.14}, "in_rev-vdW-DF2": {"copies_by_their_bonds": {"C to 1 Ni; C to 2 Ni; N to 1 Ni; N to 2 Ni": 2, "N to 1 Ni": 1, "C to 1 Ni; N to 2 Ni": 1}, "bonds_to_the_slab_Å": {"C–Ni": "1.95 to 2.34", "N–Ni": "1.91 to 1.99"}, "to_the_nearest_other_copy_Å": "2.94 to 3.14", "mean_bader_charge_e": -0.55, "work_function_eV": 3.36, "moment_of_the_cell_μB": {"clean": 64.57, "with_it": 60.87}, "largest_move_of_a_slab_atom_Å": 0.42, "structure_Å": "C 0.54 3.38 6.88; C 1.49 2.35 6.27; C 1.84 1.25 7.28; N 0.86 1.72 5.12; C 1.47 1.78 4.00; C 1.12 1.16 2.73; N 0.14 0.37 2.35; C -0.90 0.01 3.35; C -0.45 -0.94 4.47; C -2.10 -0.59 2.67; C 1.60 8.33 3.82; C 0.75 9.52 3.45; C -0.11 9.85 4.68; N -0.10 9.36 2.23; C -0.70 10.57 1.99; C -2.11 10.76 1.69; N -2.99 9.67 1.61; C -3.10 8.95 2.90; C -3.32 9.79 4.15; C -4.11 7.83 2.82; C 7.48 4.68 3.38; C 6.45 3.77 2.73; C 5.68 2.91 3.73; N 7.04 2.98 1.62; C 8.06 2.01 1.94; C 8.89 2.18 3.18; N 8.55 1.59 4.26; C 9.33 1.80 5.49; C 8.84 3.05 6.23; C 9.17 0.58 6.40; C -0.59 3.75 3.31; C -1.31 4.95 2.72; C -1.44 6.02 3.79; N -0.54 5.36 1.52; C 0.61 6.13 1.77; C 1.93 5.53 1.64; N 3.06 6.24 2.02; C 3.78 5.66 3.16; C 2.91 5.46 4.41; C 4.92 6.60 3.51"}}], "denser_layers": "The search stopped once further copies bound over 3.5 eV more weakly than a lone one on PET-MAD. Beyond 3 in the cell further copies are unbound against iPr-dad(g) in every method, so those rows are forced packings. A real layer may saturate well before that.", "whether_the_methods_agree_on_further_copies": {"margin_eV": 0.05, "on_each_member's_sign": {"agree": 2, "disagree": 2}, "on_each_pair's_order": {"agree": 6, "disagree": 0}}, "doubts": ["Some of these results are doubtful; see the notes after them."], "notes_on_the_results": {"doubts": ["The layer of 2 changes the cell's moment by -2.7 μB in rev-vdW-DF2, but by +0.0 in r²SCAN+rVV10, so their magnetic states may differ.", "The layer of 3 changes the cell's moment by -3.5 μB in rev-vdW-DF2, but by -0.1 in r²SCAN+rVV10, so their magnetic states may differ.", "The layer of 4 changes the cell's moment by -3.7 μB in rev-vdW-DF2, but by -0.5 in r²SCAN+rVV10, so their magnetic states may differ."]}, "run_times": ["a search for a fragment's layers with the learned potential PET-MAD (230 atoms): 4,324 s on 16 vCPUs (AMD EPYC).", "anneals by molecular dynamics, and relaxations with a learned potential, and not DFT, 4 runs (126 to 204 atoms): 114 to 170 s each on one shared H100.", "relaxations with a learned potential, and not DFT, 4 runs (126 to 204 atoms): 2 s each on one shared H100.", "rev-vdW-DF2 relaxation of a slab in our DFT code, 19 runs (100 to 204 atoms): 209 to 5,066 s each on 16 vCPUs (AMD EPYC, Intel Xeon).", "rev-vdW-DF2 single point on a slab in our DFT code, with a search for lower electronic states, 6 runs (100 to 204 atoms): 302 to 764 s each on 16 vCPUs (AMD EPYC, Intel Xeon).", "r²SCAN+rVV10 single point on a slab in our DFT code, with a search for lower electronic states, 5 runs (100 to 204 atoms): 781 to 2,147 s each on 16 vCPUs (AMD EPYC, Intel Xeon).", "optB88-vdW single point on a slab in our DFT code, with a search for lower electronic states, 5 runs (100 to 204 atoms): 370 to 920 s each on 16 vCPUs (AMD EPYC, Intel Xeon).", "RPBE single point on a slab in our DFT code, with a search for lower electronic states, 5 runs (100 to 204 atoms): 259 to 494 s each on 16 vCPUs (AMD EPYC, Intel Xeon)."]}